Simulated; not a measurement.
{"formula": "Sn2P2S6", "space_group": "Pc", "property": "relaxed structure and ground state", "method": {"name": "PBEsol", "program": "VASP 6.6.1", "in_general": "The crystal is relaxed with density functional theory in VASP, a plane-wave PAW code, using PBEsol, a GGA functional, with spin. DFT starts from a learned potential's guess (PET-MAD or PET-OMat) where that lies near the starting structure, and from the starting structure too where the guess goes far. A few collinear magnetic orders are tried wherever a moment survives, and the relaxation keeps the starting symmetry unless such an order lowers it. All this is at 0 K, for perfectly ordered crystals, without zero-point energy, spin–orbit coupling, a Hubbard U or long-range dispersion forces. VASP gives the energies, forces and stresses, and our own optimiser moves the atoms and the cell, with the stress corrected for the finite cutoff."}, "notes": ["Its formula, as written here, counts as 2 formula units."], "values": {"volume_Å3_per_atom": 22.23, "density_g_per_cm3": 3.67, "formation_energy_eV_per_atom": -0.38, "band_gap_eV": 1.59, "least_direct_gap_eV": 1.78, "magnetic_order": "none"}, "structure": {"cell": {"a": 6.497, "b": 7.445, "c": 11.144, "beta": 124.43}, "sites": [["Sn", "2a", 0, 0.1176, 0], ["Sn", "2a", 0.4344, 0.3726, 0.5003], ["P", "2a", 0.066, 0.3627, 0.6573], ["P", "2a", 0.3303, 0.1451, 0.7927], ["S", "2a", 0.1059, 0.054, 0.2812], ["S", "2a", 0.2967, 0.4442, 0.1659], ["S", "2a", 0.4837, 0.0639, 0.6844], ["S", "2a", 0.5743, 0.2498, 0.993], ["S", "2a", 0.8258, 0.2475, 0.4599], ["S", "2a", 0.9011, 0.4462, 0.7569]], "relaxed_in": "PBEsol", "starting_structure": "a measured one from the Crystallography Open Database", "before_relaxation": {"space_group": "Pc", "cell": {"a": 6.513, "b": 7.488, "c": 11.31, "beta": 124}, "sites": [["Sn", "2a", 0, 0.1144, 0], ["Sn", "2a", 0.4363, 0.3755, 0.5009], ["P", "2a", 0.0682, 0.3608, 0.6566], ["P", "2a", 0.322, 0.1447, 0.7904], ["S", "2a", 0.0979, 0.052, 0.278], ["S", "2a", 0.2975, 0.4483, 0.1672], ["S", "2a", 0.4813, 0.0633, 0.6877], ["S", "2a", 0.5606, 0.2437, 0.9879], ["S", "2a", 0.8361, 0.2511, 0.4628], ["S", "2a", 0.8992, 0.4462, 0.7518]]}}, "measured": ["Measured at an unlisted temperature: a = 6.513 Å, b = 7.488 Å, c = 11.310 Å and β = 124.00° (Zeitschrift für Naturforschung B 29, 312, 1974; COD 7222638). The relaxed volume is 2.8% smaller. In the measured cell, the relaxed fractional coordinates put every atom within 0.08 Å of its measured place."], "notes_on_the_results": {"notes": ["Relaxed Sn₂P₂S₆ (its formula unit is taken as SnPS₃): space group Pc, 20 atoms in the primitive cell, 22.23 Å³ per atom, 3.67 g/cm³", "Neighbours: Sn1 has 7 S at 2.84 to 3.23 Å [1 more S at 3.43 Å]. Sn2 has 8 S at 2.80 to 3.35 Å [1 more S at 3.83 Å]. P1 and P2 have 3 S at 2.03 to 2.04 Å and 1 P at 2.22 Å. S1, S2 and S3 have 1 P at 2.03 to 2.04 Å and 3 Sn at 2.82 to 3.35 Å. S4 and S5 have 1 P at 2.03 Å and 2 Sn at 2.88 to 2.97 Å. S6 has 1 P at 2.03 Å and 2 Sn at 2.80 and 3.25 Å. The shortest Sn–P distance is 3.34 Å.", "DFT ends in this structure both from the starting structure and from a learned potential's guess.", "Formation energy: −0.380 eV per atom, from white Sn (space group I4_1/amd; PBEsol puts this form 30 meV per atom lower than grey Sn), black P (space group Cmce; measured enthalpies usually start from red P or else from white P, which lies higher) and orthorhombic S₈ (space group Fddd).", "Magnetism: no moments survive from a start with parallel spins.", "Band gap (PBEsol): 1.59 eV, indirect, from a point near k = (0, 0.34, 0) to a point near k = (0.5, 0.29, 0). The least direct gap is 1.78 eV, at a point near k = (0.4, 0, −0.62). Here k is in the reciprocal axes of the conventional cell."]}, "run_times": {"this_calculation": ["VASP, PBEsol single point, 2 runs (20 atoms, 12 k-points, spin-polarised, light settings): 50 to 57 s each on 32 vCPUs.", "The learned potential PET-OMat, finite-difference Hessian to precondition DFT's relaxation, 4 runs (20 atoms): 9 to 19 s each on 4 vCPUs, summing to 55 s.", "VASP, PBEsol relaxation, 4 runs (20 atoms): from 2.9 min (8 k-points, 7 steps) to 5.2 min (12 k-points, 11 steps) on 32 vCPUs, summing to 16 min.", "VASP, PBEsol single point with band energies (20 atoms, 24 k-points, bands at 163 k-points): 8.7 min on 32 vCPUs (AMD EPYC).", "Together these used 14 vCPU-hours."]}}